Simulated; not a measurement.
{"formula": "Ca2SiO4", "space_group": "P2_1/c", "property": "point defect", "of": {"defect": "interstitial H"}, "method": {"name": "r²SCAN supercell at one k-point, searched from several starting structures in PBEsol, corrected for its size, and set against HSE06's band edges", "program": "VASP 6.6.1, with our DFT code for the band edges and the permittivity, and pydefect 0.10.1 for the correction", "known_error": "Hydrogen's levels were 0.07 eV from measured ones on average in eight semiconductors, though in wide gaps it came out deep where a shallow state is also seen; formation energies were 0.5 eV off for Schottky and Frenkel pairs, nearly all in halides, and a like calculation of neutral oxygen vacancies was 0.8 eV off."}, "notes": ["Charges from +1 to −1 were calculated, in a supercell of 112 atoms whose images lie 11.5 Å apart. There, at one mean-value k-point, away from Γ, VASP relaxed eleven defect structures with PBEsol, and then, with r²SCAN, the best at each charge that the defect held. A relaxation stops, often at its first step in the second functional, once it is predicted to gain under 4 meV more in the first or 8 meV in the second, and that gain is counted. One that runs out of steps may have up to 50 meV left. The size correction (after Kumagai and Oba) uses a static permittivity of 11.0 to 13.6 by axis.", "Only its likeliest places were calculated, so a lower one may have been missed. Only the nearest neighbours are listed, so longer bonds may be left out. HSE06 often makes so wide a gap too narrow, by a few tenths of an eV or, in the widest, by over 2 eV, so levels may lie further from one edge or both than is given, and one just inside the true gap may be missed. The edges' error also passes into the formation energies of charged states, and of those with a shallow or localised carrier.", "The remaining notes are on the crystal's structure and ground state.", "A real form can lie above another if it is made at high pressure or temperature. DFT can also misrank two forms, as r²SCAN puts rutile above anatase, and hcp Co above bcc.", "The gap in r²SCAN is typically 20 to 30% too narrow, by our tests."], "values": {"host_band_gap_eV": 6.64, "stable_charges": [1, -1], "transition_levels": [{"charges": "+1/-1", "above_valence_band_eV": 4.05, "below_conduction_band_eV": 2.59}], "formation_energy_with_fermi_level_at_valence_band_top_eV": {"+1": -1.88, "-1": 6.23}, "formation_energy_with_fermi_level_in_mid_gap_eV": 1.44, "growth_for_these_energies": {"favours_the_defect": "most", "chemical_potentials_from_elements_at_0_K_eV": {"H": -0.71}, "in_equilibrium_with": ["H₂ gas at 1000 K and 1 bar"]}}, "structure": {"cell": {"a": 5.505, "b": 6.738, "c": 10.387, "beta": 117.03}, "sites": [["Ca", "4e", 0.017, 0.0023, 0.2985], ["Ca", "4e", 0.2952, 0.6562, 0.5688], ["Si", "4e", 0.3494, 0.2184, 0.5817], ["O", "4e", 0.1499, 0.1679, 0.1375], ["O", "4e", 0.2752, 0.1704, 0.9271], ["O", "4e", 0.2755, 0.5138, 0.0583], ["O", "4e", 0.3287, 0.7501, 0.3066]], "relaxed_in": "r²SCAN", "starting_structure": "a measured one from the Crystallography Open Database"}, "ground_state": {"method": "r²SCAN", "program": "our DFT code", "energy_above_hull_meV_per_atom": 14, "magnetic_order": "none"}, "notes_on_the_results": {"notes": ["Aligned by the mean electrostatic potential, HSE06's valence-band top lies 0.80 eV below r²SCAN's, and its conduction-band bottom 0.20 eV above r²SCAN's, whose gap is 5.64 eV with the supercell's settings. Unless it is said below, a deep level stays put while those edges move, so its depth changes by that edge's shift.", "The level (+1/−1) takes more than one electron at once (negative U), and there the charge 0 lies 1.22 eV higher.", "At a charge of +1, it has 1 O at 1.08 Å. At a charge of −1, it has 1 Si at 1.61 Å and 2 Ca at 2.01 to 2.16 Å.", "With the Fermi level at the valence-band top, the formation energy is 3.39 eV at a charge of 0. By these runs that charge is never stable.", "H₂ is taken as no richer than at 1000 K and 1 bar, and all else is at 0 K. Steam and hydrogen's other gaseous compounds are counted only as solids at 0 K, so in a crystal that hydrogen reduces easily the true formation energy is higher. With the Fermi level less than 1.88 eV above the valence-band top, or less than 0.41 eV below the conduction-band bottom, its energy is below zero, so it would form until it had pushed the Fermi level back.", "The remaining notes are on the crystal's structure and ground state.", "The crystal lies 14 meV per atom above another structure of this formula, a measured one (COD 9014595) in space group Pnma."]}, "run_times": {"this_property": ["Our DFT code, r²SCAN single point (28 atoms, 30 k-points): 12 s on 4 vCPUs (AMD EPYC).", "Our DFT code, HSE06 single point (28 atoms, 18 k-points): 55 s on 16 vCPUs (AMD EPYC).", "Our DFT code, r²SCAN single point with band energies (28 atoms, 72 k-points, bands at 4 k-points): 8 s on 16 vCPUs (AMD EPYC).", "Our DFT code, r²SCAN DFPT Γ-point phonons, permittivity and Born charges with their ground state (28 atoms, 30 k-points, further k-points of its own for the field's response): 61 s on 16 vCPUs (AMD EPYC).", "pydefect, finite-size charge corrections, 11 runs: 2 to 3 s each on 4 vCPUs (AMD EPYC), summing to 28 s.", "Its runs, timed or not, include those on the perfect crystal, and any on an element, but not those behind its hull of competing phases."]}}